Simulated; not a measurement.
{"formula": "Cs3RbZn2Sn2", "space_group": "Pm", "property": "relaxed structure and formation energy", "method": {"name": "r²SCAN", "program": "dft", "known_error": "On alloys and other crystals with few anions or none in our tests, it missed measured formation enthalpies by 0.05 eV per atom and volumes by 1.5% on average. Its competing phases and elements may have used any of our builds. Put on one zero, their energies agreed within 0.13 meV per atom in nine of ten, but about one magnetic run in fifty ended in another state."}, "notes": ["A learned potential took the relaxation's first steps, and DFT finished it. No distortion of lower symmetry was looked for, except any that an order of spins or orbitals brings, so the crystal may be unstable against one.", "The values with spin–orbit coupling rest on a further run, with no atom moved. All the others leave it out.", "The hull is built from a list of measured and predicted phases of these elements, in the same method. Most of those were relaxed by a learned potential and then loosely by DFT, which in a few left the potential's cell as it was.", "A label such as Cs1 counts that element's sites, in the structure's order.", "The formation energy is relative to bcc Cs, bcc Rb, hcp Zn and grey Sn.", "Our list of phases has no other structure of this formula, so none was compared."], "caution": "Some of these results are doubtful; see the notes after them.", "values": {"formation_energy_eV_per_atom": -0.251, "energy_above_hull_meV_per_atom": 1, "cohesive_energy_eV_per_atom": 1.78, "band_gap_eV": 0.76, "gap_is_direct": true, "least_direct_gap_eV": 0.76, "density_g_per_cm3": 4.12, "volume_Å3_per_atom": 42.98, "magnetic_order": "none", "formation_energy_with_spin_orbit_eV_per_atom": -0.252, "band_gap_with_spin_orbit_eV": 0.77, "least_direct_gap_with_spin_orbit_eV": 0.77, "dimensions_of_bonding": 3, "is_polar": true, "nearest_neighbours_Å": {"Zn–Sn": 2.57, "Rb–Zn": 3.85, "Cs–Zn": 3.86}, "neighbours": {"Cs1": "4 Zn (2 at 3.86 and 2 at 4.29 Å), 5 Cs (4 at 3.96 to 4.33 and 1 at 4.87 Å), 4 Sn (1 at 4.09, 1 at 4.18 and 2 at 4.32 Å) and 2 Rb at 4.37 Å [1 more Sn at 5.02 Å]", "Cs2": "2 Zn at 3.88 Å, 4 Sn (1 at 3.95, 2 at 3.96 and 1 at 4.00 Å), 5 Cs at 3.96 to 4.87 Å and 2 Rb at 4.43 Å [2 more Zn at 4.81 Å]", "Cs3": "4 Zn (2 at 3.88 and 2 at 4.24 Å), 3 Rb (1 at 3.93, 1 at 4.39 and 1 at 4.84 Å), 4 Sn (1 at 4.13, 1 at 4.20 and 2 at 4.27 Å) and 4 Cs (2 at 4.24 and 2 at 4.40 Å) [1 more Sn at 4.94 Å]", "Rb": "2 Zn at 3.85 Å, 7 Cs at 3.93 to 4.84 Å and 4 Sn (1 at 3.96, 2 at 3.97 and 1 at 3.98 Å)", "Zn": "2 Sn at 2.57 and 2.58 Å (177° apart), 2 Zn at 3.48 and 3.50 Å, 1 Rb at 3.85 Å and 5 Cs at 3.86 to 4.29 Å", "Sn1 and Sn2": "2 Zn at 2.57 to 2.58 Å (85° apart), 6 Cs at 3.95 to 4.32 Å and 2 Rb at 3.96 to 3.98 Å [1 more Cs at 4.94 to 5.02 Å]"}, "lowest_mixture_of_other_formulas": [{"formula": "Cs2ZnSn", "space_group": "Cmcm", "share_of_atoms": 0.75, "formation_energy_eV_per_atom": -0.258, "structure_is_from": "OQMD"}, {"formula": "Rb2ZnSn", "space_group": "Cmcm", "share_of_atoms": 0.25, "formation_energy_eV_per_atom": -0.234, "structure_is_from": "OQMD"}], "energy_above_that_mixture_meV_per_atom": 1}, "structure": {"cell": {"a": 6.953, "b": 6.975, "c": 7.579, "beta": 110.71}, "sites": [["Cs", "1a", 0, 0, 0], ["Cs", "1a", 0.3461, 0, 0.6827], ["Cs", "1b", 0.0625, 0.5, 0.3336], ["Rb", "1b", 0.7264, 0.5, 0.6553], ["Zn", "2c", 0.5301, 0.2493, 0.172], ["Sn", "1a", 0.7456, 0, 0.4109], ["Sn", "1b", 0.3289, 0.5, 0.925]], "relaxed_in": "r²SCAN", "before_relaxation": {"source": "a calculated one from the Open Quantum Materials Database", "space_group": "Pm", "cell": {"a": 7.268, "b": 7.096, "c": 7.305, "beta": 110.19}, "sites": [["Cs", "1a", 0, 0, 0], ["Cs", "1a", 0.3325, 0, 0.6686], ["Cs", "1b", 0.01, 0.5, 0.3467], ["Rb", "1b", 0.6776, 0.5, 0.6773], ["Zn", "2c", 0.5048, 0.2501, 0.1747], ["Sn", "1a", 0.7381, 0, 0.4063], ["Sn", "1b", 0.2749, 0.5, 0.9381]]}}, "notes_on_the_results": {"notes": ["The crystal's relaxation moved far from the starting structure.", "No moments survive from a start with parallel spins.", "The band gap is direct, at Γ.", "At its size, the gap in r²SCAN is typically 20 to 40% too narrow, by our tests, and can be under half the real one."]}, "run_times": {"relaxation_and_ground_state": ["The learned potential PET-MAD, first guess at the structure, which DFT may not use (8 atoms): 15 s on 4 vCPUs (AMD EPYC).", "r²SCAN single point, 3 runs (8 atoms): from 10 s (36 k-points) to 25 s (128 k-points) on 4 vCPUs (AMD EPYC), summing to 57 s.", "r²SCAN relaxation, 2 runs (8 atoms): 9 s (120 k-points, 2 steps) and 17 s (64 k-points, 8 steps) on 16 vCPUs (AMD EPYC).", "r²SCAN single point with band energies (8 atoms, 72 k-points, bands at 126 k-points): 14 s on 16 vCPUs (AMD EPYC).", "r²SCAN single point with band energies (8 atoms, 72 k-points, bands at 15 k-points): 19 s on 4 vCPUs (AMD EPYC).", "r²SCAN+SOC single point with band energies (8 atoms, 36 k-points, bands at 12 k-points): 30 s on 16 vCPUs (Intel Xeon).", "Together these used 25 vCPU-minutes."]}}